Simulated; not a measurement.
{"formula": "LaNiAsO", "space_group": "P4/nmm", "property": "relaxed structure and formation energy", "method": {"name": "r²SCAN", "program": "dft", "known_error": "On compounds other than oxides and halides in our tests, it missed measured formation enthalpies by 0.06 eV per atom and volumes by 1.6% on average. Its competing phases and elements may have used any of our builds. Put on one zero, their energies agreed within 0.13 meV per atom in nine of ten, but about one magnetic run in fifty ended in another state."}, "notes": ["A learned potential took the relaxation's first steps, and DFT finished it. No distortion of lower symmetry was looked for, except any that an order of spins or orbitals brings, so the crystal may be unstable against one.", "The hull is built from a list of measured and predicted phases of these elements, in the same method. Most of those were relaxed by a learned potential and then loosely by DFT, which in a few left the potential's cell as it was.", "In our tests the cohesive energies of 22 transition metals missed by 0.4 eV per atom on average, and a compound carries its elements' errors in proportion.", "The states at the Fermi level are averaged over about 0.1 eV.", "Our list of phases has no other structure of this formula, so none was compared."], "structure": {"origin_choice": 2, "cell": {"a": 4.099, "c": 8.294}, "sites": [["La", "2c", 0.25, 0.25, 0.3538], ["Ni", "2a", 0.75, 0.25, 0], ["As", "2c", 0.25, 0.25, 0.8654], ["O", "2b", 0.75, 0.25, 0.5]], "relaxed_in": "r²SCAN", "before_relaxation": {"source": "a calculated one from the Materials Project", "space_group": "P4/nmm", "origin_choice": 2, "cell": {"a": 4.175, "c": 8.043}, "sites": [["La", "2c", 0.25, 0.25, 0.3529], ["Ni", "2a", 0.75, 0.25, 0], ["As", "2c", 0.25, 0.25, 0.8724], ["O", "2b", 0.75, 0.25, 0.5]]}}, "values": {"formation_energy_eV_per_atom": -2.047, "energy_above_hull_meV_per_atom": 0, "cohesive_energy_eV_per_atom": 5.62, "band_gap_eV": 0.0, "states_at_fermi_level_per_eV_per_atom": 0.38, "unenhanced_sommerfeld_coefficient_mJ_per_K2_per_mol_of_atoms": 0.89, "density_g_per_cm3": 6.87, "volume_Å3_per_atom": 17.42, "magnetic_order": "none", "dimensions_of_bonding": 3, "is_polar": false, "nearest_neighbours_Å": {"Ni–As": 2.33, "La–O": 2.38}, "neighbours": {"La": "4 O at 2.38 Å and 4 As at 3.42 Å [LaO₄As₄ square antiprism; 1 more As at 4.05 Å]", "Ni": "4 As at 2.33 Å and 4 Ni at 2.90 Å [NiAs₄ tetrahedron, angles 103 to 123°]", "As": "4 Ni at 2.33 Å and 4 La at 3.42 Å", "O": "4 La at 2.38 Å"}, "shortest_distances_of_other_pairs_Å": {"La–Ni": 3.58, "La–La": 3.78}, "lowest_mixture_of_other_formulas": [{"formula": "LaNi5As3", "space_group": "Cmcm", "share_of_atoms": 0.372, "formation_energy_eV_per_atom": -0.63, "structure_is_by_analogy": true}, {"formula": "La4As3O4", "space_group": "Amm2", "share_of_atoms": 0.346, "formation_energy_eV_per_atom": -2.764, "structure_is_by_analogy": true}, {"formula": "La2O3", "space_group": "P-3m1", "share_of_atoms": 0.207, "formation_energy_eV_per_atom": -3.683, "structure_is_from": "the Materials Project"}, {"formula": "Ni11As8", "space_group": "P4_12_12", "share_of_atoms": 0.075, "formation_energy_eV_per_atom": -0.309, "structure_is_from": "the Materials Project"}], "energy_above_that_mixture_meV_per_atom": -70}, "measured": ["The measured superconducting critical temperature is 2.7 K (quoted by Maiwald et al., arXiv:2008.06104, 2020).", "Measured: band gap 0 eV (ZrCuSiAs type, a metal, no gap)."], "notes_on_the_results": {"notes": ["Through its 4 As and 4 O, La shares faces with 4 La, edges with 4 La and 4 Ni, and corners with 4 La and 8 Ni. Through its 4 As, Ni shares edges with 4 La and 4 Ni, and corners with 8 La and 4 Ni (Ni–As–Ni 123°).", "The formation energy is relative to double hcp La, ferromagnetic fcc Ni, black As (not its usual form) and O₂ molecules.", "The LaNi₅As₃ in the mixture lies 20 meV per atom below a measured form, which is in space group Pnma (COD 7222508).", "The relaxed crystal is itself among the listed phases, one from the Materials Project, and the Materials Project or the COD lists a sample in its space group.", "No lower state came from starting with parallel or opposed spins."]}, "run_times": {"relaxation_and_ground_state": ["r²SCAN single point, 10 runs: from 10 s (8 atoms, 294 k-points, light settings) to 47 s (8 atoms, 216 k-points, light settings) on 4 vCPUs, summing to 3.3 min.", "r²SCAN single point, 2 runs (16 atoms, spin-polarised, light settings): 11 s (147 k-points) and 11 s (108 k-points) on 16 vCPUs (AMD EPYC).", "r²SCAN relaxation (8 atoms, 294 k-points, 7 steps): 26 s on 4 vCPUs (AMD EPYC).", "r²SCAN relaxation (8 atoms, 576 k-points, 5 steps): 12 s on 16 vCPUs (AMD EPYC).", "r²SCAN single point with band energies (8 atoms, 300 k-points, bands at 160 k-points): 31 s on 4 vCPUs (AMD EPYC).", "Together these used 26 vCPU-minutes."]}}